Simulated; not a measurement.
{"formula": "HfTi5In7", "space_group": "Imm2", "property": "magnetic ground state among collinear orders", "method": {"name": "r²SCAN", "program": "dft", "known_error": "On metals with no moment on V to Ni or in an f shell in our tests, it told rightly whether a magnet has a net moment or is an antiferromagnet in 4 of 7, gave moments to 7 of 18 that have no magnetic order, and made weak magnets' moments several times too large. Its competing phases and elements may have used any of our builds. Put on one zero, their energies agreed within 0.13 meV per atom in nine of ten, but about one magnetic run in fifty ended in another state."}, "notes": ["The moments are spins alone, and a site's is that within a sphere whose radius is about 0.4 of its atom's shortest bond.", "A label such as Ti1 counts that element's sites, in the structure's order.", "The values with spin–orbit coupling rest on a further run, with no atom moved and the spins started along c. All the others leave it out.", "r²SCAN can give a metal moments that are too large, or that the real one lacks, and can choose the wrong order."], "caution": "Some of these results are doubtful; see the notes after them.", "values": {"magnetic_order": "ferromagnetic", "kind_of_order_is_decided_in_this_method": false, "net_moment_μB_per_formula_unit": 4.21, "magnetisation_T": 0.18, "site_moments_μB": {"Hf": -0.2, "Ti1": 0.67, "Ti2": 0.71}, "spin_polarisation_at_fermi_level_percent": -1, "with_spin_orbit": {"sizes_of_spin_moments_μB": {"Hf": 0.2, "Ti": 0.72}, "net_spin_moment_μB_per_formula_unit": 4.34}, "without_it_on_the_same_k_points": {"sizes_of_spin_moments_μB": {"Hf": 0.2, "Ti": 0.72}, "net_spin_moment_μB_per_formula_unit": 4.33}, "list_of_orders": [{"order": "parallel spins", "energy_meV_per_magnetic_atom": 0}, {"order": "spins opposed in none of the Ti1–Ti2 pairs at 2.77 Å, none of the Ti2–Ti2 pairs at 2.95 Å and half at 4.96 Å", "energy_meV_per_magnetic_atom": 1.2}, {"order": "spins opposed in none of the Ti1–Ti2 pairs at 2.77 Å, none of the Ti2–Ti2 pairs at 2.95 Å and all at 4.96 Å", "energy_meV_per_magnetic_atom": 4.8}, {"order": "spins opposed in all of the Ti1–Ti2 pairs at 2.77 Å, none of the Ti2–Ti2 pairs at 2.95 Å and all at 4.96 Å (0.5 to 0.8 μB on Ti)", "energy_meV_per_magnetic_atom": 33}]}, "structure": {"cell": {"a": 5.741, "b": 9.734, "c": 9.916}, "sites": [["Hf", "2a", 0, 0, 0], ["Ti", "2b", 0, 0.5, 0.3142], ["Ti", "8e", 0.2428, 0.2409, 0.8114], ["In", "2a", 0, 0, 0.3378], ["In", "2a", 0, 0, 0.7056], ["In", "2b", 0, 0.5, 0.8193], ["In", "4d", 0, 0.3118, 0.0689], ["In", "4d", 0, 0.3267, 0.5558]], "relaxed_in": "r²SCAN", "starting_structure": "a calculated one from the Alexandria database"}, "ground_state": {"method": "r²SCAN", "program": "dft", "energy_above_hull_meV_per_atom": 106}, "notes_on_the_results": {"notes": ["By their coarse meshes of k-points, the list's energies can be several meV off.", "The polarisation is averaged over about 0.1 eV, and is negative since it favours the minority spin.", "The magnetic order is undecided, since the lowest states are too close to rank with confidence. One of them has opposed spins and no net moment, and the values are for another.", "This is the lowest state found from 15 collinear starts. The list's distances and energies, per Ti, are from rougher runs with fewer k-points, on the structure relaxed from parallel spins. With the two compared states relaxed and with the full k-points, the best other state lies 1.0 meV per Ti higher. The list leaves out further states, from +10.5 up."]}}